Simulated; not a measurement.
{"material": "amorphous Nb₅₈Si₃₅Ti₇ oxide", "nominal_atomic_percent": {"Nb": 17.63, "O": 69.6, "Si": 10.64, "Ti": 2.13}, "how_its_cells_were_made": "The learned potential PET-MAD-S 1.6 cooled 6 melts of about 102 atoms (starting temperature 3900 to 4500 K) at 85 to 99 K/ps, with its pressure corrected to DFT's, to 45% of their starting temperature, and then to 300 K in a few ps. VASP, in r²SCAN+rVV10 without spin, then relaxed each glass's atoms and volume at 0 K. Springs kept the hot anions from pairing. So fast a quench leaves more disorder than a real glass has, and the composition may really crystallise or unmix.", "cell": "Number 2 of 6. One cell's values scatter about the glass's.", "atoms_in_the_cell": {"Nb": 18, "O": 71, "Si": 11, "Ti": 2}, "structure": {"method": "A learned potential's quench, last relaxed in r²SCAN+rVV10 by our DFT code.", "cubic_cell_side_angstrom": 11.555, "positions_angstrom": {"Nb": [[8.71, 5.73, 3.4], [11.26, 4.95, 5.45], [9.86, 2.46, 1.97], [11.49, 7.97, 10.26], [1.57, 9.81, 7.59], [4.38, 10.17, 5.76], [3.47, 4.05, 5.32], [8.5, 2.97, 5.71], [5.83, 6.96, 4.57], [1.71, 1.32, 6.96], [5.94, 3.33, 9.92], [5.97, 4.7, 7.28], [0.45, 4.2, 10.73], [6.16, 5.51, 1.07], [8.83, 9.55, 9.73], [1.32, 2.13, 1.31], [11.0, 10.63, 0.92], [6.78, 1.04, 4.08]], "O": [[3.2, 2.03, 1.68], [5.61, 0.36, 0.56], [8.25, 1.78, 1.18], [7.69, 11.13, 3.28], [4.6, 8.18, 9.35], [9.49, 2.44, 7.24], [2.76, 2.35, 5.74], [0.24, 9.57, 6.28], [3.51, 3.79, 3.48], [0.55, 0.48, 5.58], [7.86, 4.5, 4.39], [2.96, 11.13, 6.79], [6.08, 6.38, 6.37], [3.73, 10.0, 0.49], [7.67, 7.19, 4.16], [1.55, 7.77, 4.54], [2.84, 7.68, 11.36], [0.57, 10.07, 3.7], [5.35, 9.8, 7.38], [9.86, 10.72, 4.73], [10.29, 0.07, 11.28], [0.25, 2.45, 2.76], [1.58, 4.99, 5.33], [5.8, 2.89, 8.12], [0.06, 6.13, 10.74], [10.14, 7.99, 9.07], [9.72, 9.66, 2.17], [7.06, 1.84, 10.21], [10.44, 3.42, 4.98], [7.92, 10.61, 11.07], [1.57, 4.39, 9.19], [0.99, 11.42, 8.23], [4.15, 2.98, 10.41], [3.68, 4.66, 7.39], [3.35, 0.5, 10.61], [3.49, 5.9, 9.67], [3.86, 6.17, 5.1], [7.85, 6.1, 1.7], [7.13, 1.68, 5.86], [5.52, 6.14, 2.9], [6.03, 5.17, 9.07], [0.98, 9.37, 0.13], [10.56, 3.52, 9.54], [5.23, 8.67, 4.76], [2.82, 1.85, 8.42], [3.0, 8.63, 6.66], [5.26, 3.83, 5.56], [1.54, 2.3, 10.74], [1.35, 4.19, 0.78], [10.36, 6.18, 4.36], [3.06, 10.02, 4.35], [9.59, 4.24, 2.39], [5.52, 2.03, 3.09], [10.88, 2.73, 0.43], [5.33, 10.56, 9.92], [8.46, 2.07, 3.86], [0.99, 0.3, 1.18], [7.17, 8.83, 9.06], [10.21, 9.02, 11.26], [0.45, 2.63, 7.4], [1.28, 8.71, 9.08], [10.16, 0.46, 2.45], [5.44, 11.48, 4.98], [5.05, 3.97, 1.39], [1.8, 6.43, 7.55], [7.76, 4.29, 6.86], [9.38, 10.7, 8.61], [6.9, 4.43, 11.29], [5.27, 6.75, 11.52], [2.3, 8.66, 2.22], [10.68, 4.85, 7.24]], "Si": [[4.09, 7.14, 10.47], [2.63, 5.35, 8.43], [10.65, 3.34, 7.96], [4.34, 2.93, 2.38], [1.89, 9.12, 3.7], [11.44, 10.66, 5.08], [5.64, 9.33, 8.91], [2.94, 1.93, 10.02], [2.49, 9.0, 0.66], [4.52, 11.13, 11.2], [9.3, 10.83, 3.2]], "Ti": [[2.49, 7.02, 5.9], [7.34, 0.69, 0.01]]}}, "density": {"method": "The volume that VASP's r²SCAN+rVV10 gave after the learned potential's quench.", "known_error": "It was 4% from the measured density (root mean square) in 45 oxide glasses and dense films.", "g_per_cm3": 3.46}, "thermal_conductivity": {"method": "Calculated by the harmonic theory of Allen and Feldman, in r²SCAN+rVV10 without spin, by our plane-wave PAW DFT code. That relaxed the cell's atoms again at its volume, to 0.003 eV/Å, and found its force constants by perturbation theory, at 500 eV and Γ. They were interpolated to 4×4×4 wavevectors, with the long-ranged forces of the Born charges. A mode's diffusivity sums its couplings to the others by the heat flux, and we gave that sum's delta function a Gaussian's standard deviation of 1.2 meV, which is four spacings of the lower half of the modes. The modes have Bose–Einstein statistics, and the structure is frozen at every temperature. Anharmonicity, the long free paths of sound waves, any electrons' heat and a film's interfaces are left out.", "known_error": "It usually reads low, and it failed its check on films. For about 55 bulk oxide glasses at room temperature, it gave a median 0.8 of the measured value, and 0.65 to 1.1 for eight in ten. About a quarter of those were measured as diffusivities, which we multiplied by our own heat capacities. For 19 oxide and nitride films the median was 0.8 too, but that range was 0.5 to 1.6, and it predicted the changes between one laboratory's films no better than assuming none. In–Zn and In–Ga–Zn oxides read 0.45 to 0.75, and no oxide of Hf or Zr could be checked. Other temperatures are nearly unchecked, and the cold values can be much lower still, as Si₃N₄'s was at 100 K.", "at_300_k_w_per_m_k": 0.674, "along_x_y_and_z_at_300_k_w_per_m_k": [0.647, 0.641, 0.735], "by_temperature_w_per_m_k": {"100 K": 0.344, "150 K": 0.468, "200 K": 0.557, "250 K": 0.623, "300 K": 0.674, "400 K": 0.743, "500 K": 0.785, "600 K": 0.811}}, "dielectric_response": {"method": "Perturbation theory in r²SCAN+rVV10 by our DFT code, on a shifted 2×2×2 mesh, with the ions' part from the harmonic modes at Γ. One soft mode can dominate that part in a cell.", "known_error": "These weren't themselves checked against measurements. In 356 oxide cells both constants were a median 2% above those of a method in VASP, whose static constant erred by about 25% against measured oxides. That one was 1.6 to 1.8 times too high for five of nine films with much La or Zr, and only 0.4 to 0.6 of the four highest measured constants, those of Nb₂O₅, SrTa₂O₆, LaLuO₃ and a bismuth borate.", "electronic_dielectric_constant": 3.48, "static_dielectric_constant": 12.9, "mean_born_charges_e": {"Nb": 5.62, "O": -2.14, "Si": 3.81, "Ti": 4.43}}, "run_times": ["r²SCAN+rVV10 relaxation, perturbation theory with a field and Allen–Feldman sums in our DFT code (102 atoms): 567 s on 16 vCPUs (AMD EPYC)."]}